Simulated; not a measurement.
{"formula": "K2EuGeSe5", "space_group": "P2_1/c", "property": "relaxed structure and ground state", "method": {"name": "r²SCAN+rVV10", "program": "dft", "in_general": "The crystal is relaxed with density functional theory in a plane-wave PAW code, using r²SCAN+rVV10, with spin. That is r²SCAN, a meta-GGA functional, with the nonlocal rVV10 term for dispersion forces. DFT starts from a learned potential's guess (PET-MAD or PET-OMat) where that lies near the starting structure, and from the starting structure too where the guess goes far. A few collinear magnetic orders are tried wherever a moment survives, and the relaxation keeps the starting symmetry unless such an order lowers it. All this is at 0 K, for perfectly ordered crystals, without zero-point energy, spin–orbit coupling or a Hubbard U.", "caveats": ["r²SCAN can make the volume of a compound of divalent Eu 5% too small. It also binds trivalent Eu too weakly, by about 0.6 eV for each Eu atom beyond its usual error, in our test against measurement."]}, "notes": ["r²SCAN can make the volume of a compound of divalent Eu 5% too small. It also binds trivalent Eu too weakly, by about 0.6 eV for each Eu atom beyond its usual error, in our test against measurement."], "caution": "Some of these results are doubtful; see the notes after them.", "values": {"volume_Å3_per_atom": 28.39, "density_g_per_cm3": 4.53, "formation_energy_eV_per_atom": -1.207, "cohesive_energy_eV_per_atom": 3.63, "band_gap_eV": 0.28, "least_direct_gap_eV": 0.28, "magnetic_order": "ferromagnetic", "net_spin_moment_μB_per_formula_unit": 7.0, "largest_atomic_spin_moment_μB": 6.82}, "structure": {"cell": {"a": 11.747, "b": 9.885, "c": 8.801, "beta": 90.51}, "sites": [["K", "4e", 0.0417, 0.2042, 0.0223], ["K", "4e", 0.1985, 0.5496, 0.8705], ["Eu", "4e", 0.4844, 0.2283, 0.1029], ["Ge", "4e", 0.2525, 0.0175, 0.7985], ["Se", "4e", 0.0687, 0.5123, 0.1979], ["Se", "4e", 0.2531, 0.6425, 0.5037], ["Se", "4e", 0.2894, 0.2425, 0.8662], ["Se", "4e", 0.4066, 0.537, 0.1355], ["Se", "4e", 0.4181, 0.5649, 0.67]], "relaxed_in": "r²SCAN+rVV10", "starting_structure": "a measured one from the Crystallography Open Database", "before_relaxation": {"space_group": "P2_1/c", "cell": {"a": 11.806, "b": 9.963, "c": 8.946, "beta": 91.19}, "sites": [["K", "4e", 0.0559, 0.1995, 0.0395], ["K", "4e", 0.1978, 0.5559, 0.8743], ["Eu", "4e", 0.4837, 0.2306, 0.1053], ["Ge", "4e", 0.253, 0.0207, 0.7908], ["Se", "4e", 0.0697, 0.5143, 0.1945], ["Se", "4e", 0.2468, 0.6306, 0.5004], ["Se", "4e", 0.2878, 0.2446, 0.8572], ["Se", "4e", 0.4037, 0.5381, 0.1352], ["Se", "4e", 0.4079, 0.566, 0.6589]]}}, "measured": ["Measured at 167 K: a = 11.806 Å, b = 9.963 Å, c = 8.946 Å and β = 91.19° (Evenson and Dorhout, Inorganic Chemistry, 2001; COD 4319633). The relaxed volume is 2.9% smaller. In the measured cell, the relaxed fractional coordinates put every atom within 0.23 Å of its measured place. One Se atom's nearest Se in the measured crystal lies at 2.44 Å, and in the relaxed one those two lie 2.54 Å apart. Either the calculation or the measurement may be at fault, since published coordinates are often much less sure than the cell."], "notes_on_the_results": {"notes": ["Relaxed K₂EuGeSe₅: space group P2_1/c, 36 atoms in the primitive cell, 28.39 Å³ per atom, 4.53 g/cm³", "Neighbours: K1 has 6 Se at 3.25 to 3.64 Å [2 more Se at 4.21 to 4.24 Å]. K2 has 7 Se at 3.14 to 3.42 Å. Eu has 9 Se at 3.06 to 3.39 Å. Ge has 4 Se at 2.34 to 2.40 Å [GeSe₄ tetrahedron, angles 101 to 117°]. Se1 has 1 Ge at 2.35 Å and 6 K at 3.25 to 3.64 Å. Se2 has 1 Ge at 2.40 Å, 1 Se at 2.54 Å (Ge–Se–Se 103°), 3 K (1 at 3.32, 1 at 3.42 and 1 at 3.52 Å) and 1 Eu at 3.34 Å. Se3 has 1 Ge at 2.34 Å, 2 Eu at 3.09 and 3.29 Å and 2 K at 3.22 and 3.25 Å. Se4 has 1 Ge at 2.38 Å, 1 Se at 2.85 Å (Ge–Se–Se 96°), 3 Eu (1 at 3.20, 1 at 3.23 and 1 at 3.39 Å) and 1 K at 3.37 Å. Se5 has 2 Se at 2.54 and 2.85 Å, 3 Eu (1 at 3.06, 1 at 3.07 and 1 at 3.12 Å) and 1 K at 3.14 Å. The shortest K–Ge distance is 3.67 Å and K–K 3.85 Å.", "DFT ends in this structure both from the starting structure and from a learned potential's guess.", "Formation energy: −1.207 eV per atom, from bcc K (space group Im-3m), distorted bcc Eu (space group Cmme, antiferromagnetic in r²SCAN+rVV10), Ge (space group Fd-3m) and trigonal Se (space group P3_121).", "Magnetism: undecided, since the lowest states are too close to rank with confidence. One has opposed spins and no net moment, and the results here are for another, which is ferromagnetic, with a net moment of 7.00 μB per formula unit (μ₀M = 0.319 T). The moments within atomic spheres, whose radii are about 0.4 of each atom's shortest bond and so grow with it, are Eu 6.82 μB.", "This is the lowest state found from 13 collinear starts. On the structure relaxed from parallel spins, rougher runs with fewer k-points give the states these energies in meV per Eu, by the share of Eu–Eu pairs that are opposed: none at 4.42 Å, none at 4.88 Å, none at 5.59 Å and all at 11.75 Å, 0.0; parallel, 0; none at 4.42 Å, all at 4.88 Å, all at 5.59 Å and all at 11.75 Å, +0.2; none at 4.42 Å, all at 4.88 Å, all at 5.59 Å and none at 11.75 Å, +0.2; all at 4.42 Å, all at 4.88 Å, none at 5.59 Å and all at 11.75 Å, +0.7. With the full k-points, and relaxed only where that promised a gain, the best other state lies within 0.1 meV per Eu of it. The list leaves out further states, from +0.4 up.", "Band gap (r²SCAN+rVV10): 0.28 eV, direct, at a point near k = (0.18, 0, 0.29). Both edges belong to the majority spin. The valence bands are as high at a point near k = (0.5, 0.3, 0), to within 0.01 eV. But r²SCAN puts europium's filled 4f states too high, so the real gap may be much wider. Here k is in the reciprocal axes of the conventional cell."], "on_the_method": {"caveats": ["The valence bands are as high at a point near k = (0.5, 0.3, 0), to within 0.01 eV. But r²SCAN puts europium's filled 4f states too high, so the real gap may be much wider."]}}, "run_times": {"this_calculation": ["The learned potential PET-OMat, first guess at the structure, which DFT may not use (36 atoms): 11 s on 4 vCPUs (Intel Xeon).", "r²SCAN+rVV10 single point, 25 runs (spin-polarised): from 20 s (36 atoms, 12 k-points) to 4.9 min (36 atoms, 48 k-points) on 16 vCPUs, summing to 34 min.", "r²SCAN+rVV10 relaxation, 2 runs (36 atoms, spin-polarised): 77 s (12 k-points, 9 steps) and 8.2 min (24 k-points, 10 steps) on 16 vCPUs.", "r²SCAN+rVV10 single point with band energies, 2 runs (36 atoms, 48 k-points, spin-polarised): 94 s (bands at 31 k-points) and 2.5 min (bands at 71 k-points) on 16 vCPUs (AMD EPYC).", "Together these used 13 vCPU-hours."]}}